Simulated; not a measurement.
{"formula": "CaMg2Pd2", "space_group": "P4/mbm", "property": "relaxed structure and formation energy", "method": {"name": "r²SCAN", "program": "dft", "known_error": "On alloys and other crystals with few anions or none in our tests, it missed measured formation enthalpies by 0.05 eV per atom and volumes by 1.5% on average. Its competing phases and elements may have used any of our builds. Put on one zero, their energies agreed within 0.13 meV per atom in nine of ten, but about one magnetic run in fifty ended in another state."}, "notes": ["A learned potential took the relaxation's first steps, and DFT finished it. No distortion of lower symmetry was looked for, except any that an order of spins or orbitals brings, so the crystal may be unstable against one.", "The hull is built from a list of measured and predicted phases of these elements, in the same method. Most of those were relaxed by a learned potential and then loosely by DFT, which in a few left the potential's cell as it was.", "In our tests the cohesive energies of 22 transition metals missed by 0.4 eV per atom on average, and a compound carries its elements' errors in proportion.", "The states at the Fermi level are averaged over about 0.1 eV.", "The formation energy is relative to fcc Ca, hcp Mg and fcc Pd (ferromagnetic in r²SCAN, unlike the real metal; the moments lower that metal by about 10 meV per Pd atom).", "Our list of phases has no other structure of this formula, so none was compared."], "values": {"formation_energy_eV_per_atom": -0.575, "energy_above_hull_meV_per_atom": 71, "cohesive_energy_eV_per_atom": 3.32, "band_gap_eV": 0.0, "states_at_fermi_level_per_eV_per_atom": 0.38, "unenhanced_sommerfeld_coefficient_mJ_per_K2_per_mol_of_atoms": 0.9, "density_g_per_cm3": 5.25, "volume_Å3_per_atom": 19.07, "magnetic_order": "none", "dimensions_of_bonding": 3, "is_polar": false, "nearest_neighbours_Å": {"Mg–Pd": 2.76, "Ca–Pd": 2.95}, "neighbours": {"Ca": "4 Pd at 2.95 Å, 2 Ca at 3.11 Å and 8 Mg at 3.42 Å", "Mg": "6 Pd (2 at 2.76 and 4 at 2.79 Å), 3 Mg (1 at 2.98 and 2 at 3.11 Å) and 4 Ca at 3.42 Å", "Pd": "6 Mg (2 at 2.76 and 4 at 2.79 Å), 2 Ca at 2.95 Å and 2 Pd at 3.11 Å"}, "lowest_mixture_of_other_formulas": [{"formula": "CaMgPd", "space_group": "Pnma", "share_of_atoms": 0.6, "formation_energy_eV_per_atom": -0.6, "structure_is_from": "the Materials Project"}, {"formula": "MgPd", "space_group": "Pm-3m", "share_of_atoms": 0.4, "formation_energy_eV_per_atom": -0.717, "structure_is_from": "the Materials Project"}], "energy_above_that_mixture_meV_per_atom": 71}, "structure": {"cell": {"a": 7.837, "c": 3.106}, "sites": [["Ca", "2a", 0, 0, 0], ["Mg", "4h", 0.1344, 0.6344, 0.5], ["Pd", "4g", 0.3402, 0.8402, 0]], "relaxed_in": "r²SCAN", "before_relaxation": {"source": "a calculated one from the Alexandria database", "space_group": "P4/mbm", "cell": {"a": 7.865, "c": 3.158}, "sites": [["Ca", "2a", 0, 0, 0], ["Mg", "4h", 0.1362, 0.6362, 0.5], ["Pd", "4g", 0.3424, 0.8424, 0]]}}, "notes_on_the_results": {"notes": ["No lower state came from starting with parallel spins."]}, "run_times": {"relaxation_and_ground_state": ["The learned potential PET-MAD, first guess at the structure, which DFT may not use (10 atoms): 9 s on 4 vCPUs (AMD EPYC).", "r²SCAN single point, 5 runs (10 atoms): from 9 s (192 k-points, spin-polarised, light settings) to 22 s (192 k-points, light settings) on 4 vCPUs, summing to 62 s.", "r²SCAN relaxation (10 atoms, 192 k-points, 6 steps): 53 s on 4 vCPUs (Intel Xeon).", "r²SCAN relaxation (10 atoms, 450 k-points, 5 steps): 9 s on 16 vCPUs (AMD EPYC).", "r²SCAN single point with band energies (10 atoms, 224 k-points, bands at 138 k-points): 7 s on 16 vCPUs (AMD EPYC).", "Together these used 13 vCPU-minutes."]}}